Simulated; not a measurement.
{"formula": "ZrSnS3", "space_group": "Pnma", "property": "point defect", "of": {"defect": "interstitial S"}, "method": {"name": "HSE06 supercell at one k-point, with the atoms held where r²SCAN+rVV10 left them after a search in PBEsol, and corrected for its size", "program": "VASP 6.6.1, with our DFT code for the band gap and the permittivities, and pydefect 0.10.1 for the correction"}, "notes": ["Charges from 0 to −2 were calculated, in a supercell of 60 atoms whose images lie 10.0 Å apart. There, at one mean-value k-point, away from Γ, VASP relaxed nine defect structures with PBEsol, and then, with r²SCAN+rVV10, the best at each charge that the defect held. A relaxation stops, often at its first step in the second functional, once it is predicted to gain under 4 meV more in the first or 8 meV in the second, and that gain is counted. One that runs out of steps may have up to 50 meV left. The size correction (after Kumagai and Oba) uses a static permittivity of 16 to 31 by axis.", "VASP then ran HSE06 on three of the defect's structures and on the perfect cell, with the atoms held. Those are the states that were stable in r²SCAN or might become so, and the hybrid hasn't tested any other charge. The valence-band top is the perfect cell's highest level, moved by r²SCAN's step from its k-point to the true top, and the gap of 1.5 eV is HSE06's by our DFT code. These values leave out spin–orbit coupling, which hardly changes the ground state's gap.", "Only its likeliest places were calculated, so a lower one may have been missed. Only the nearest neighbours are listed, so longer bonds may be left out.", "The remaining notes are on the crystal's structure and ground state.", "The gap in r²SCAN+rVV10 is typically 20 to 30% too narrow, by our tests."], "structure": {"cell": {"a": 9.303, "b": 3.728, "c": 13.83}, "sites": [["Zr", "4c", 0.1622, 0.25, 0.0484], ["Sn", "4c", 0.0445, 0.25, 0.6715], ["S", "4c", 0.0113, 0.25, 0.8921], ["S", "4c", 0.1702, 0.25, 0.4928], ["S", "4c", 0.2719, 0.25, 0.2167]], "relaxed_in": "r²SCAN+rVV10", "starting_structure": "a measured one from the Crystallography Open Database"}, "values": {"host_band_gap_eV": 1.52, "stable_charges": [0, -2], "further_charges_may_be_stable": true, "transition_levels": [{"charges": "0/-2", "above_valence_band_eV": 1.21, "below_conduction_band_eV": 0.31}]}, "ground_state": {"method": "r²SCAN+rVV10", "program": "our DFT code", "energy_above_hull_meV_per_atom": 0, "magnetic_order": "none"}, "notes_on_the_results": {"notes": ["As the Fermi level rises through the gap, the defect's charge goes from 0 to −2. (0/−2) lies 1.21 eV above the valence-band top and 0.31 eV below the conduction-band bottom. It takes more than one electron at once (negative U), and there the charge −1 lies 0.31 eV higher. No positive state was found to be stable in the gap.", "Counting from the valence-band top, the study from r²SCAN+rVV10's energies, in the same gap, has (0/−2) at 1.14 eV.", "At a charge of −2, it has 3 Zr at 2.52 to 2.54 Å and 4 S at 2.68 to 2.89 Å. At a charge of 0, it has 1 S at 2.07 Å, and one S atom has moved 1.2 Å away from it.", "No run was made at a positive charge, since the search stops where PBEsol shows no level of the defect's own for more holes, so such a state isn't ruled out."], "on_the_method": {"known_error": "This sort of defect wasn't checked systematically, but donors' levels deeper than 0.1 eV were 0.3 eV from measured ones on average, and anion vacancies' 0.5 eV."}}, "run_times": {"this_property": ["Our DFT code, r²SCAN single point, 2 runs (20 atoms): 8 s (20 k-points) and 48 s (84 k-points) on 4 vCPUs.", "Our DFT code, r²SCAN single point with band energies (20 atoms, 20 k-points, bands at 93 k-points): 15 s on 16 vCPUs (AMD EPYC).", "Our DFT code, r²SCAN single point with band energies (20 atoms, 20 k-points, bands at 14 k-points): 28 s on 4 vCPUs (Intel Xeon).", "Our DFT code, HSE06 single point with band energies (20 atoms, 32 k-points, bands at 3 k-points): 2.9 min on 32 vCPUs (AMD EPYC).", "Our DFT code, r²SCAN single point with band energies (20 atoms, 48 k-points, bands at 4 k-points): 16 s on 4 vCPUs (AMD EPYC).", "Our DFT code, r²SCAN DFPT Γ-point phonons, permittivity and Born charges with their ground state (20 atoms, 60 k-points, further k-points of its own for the field's response): 2.4 min on 16 vCPUs (AMD EPYC).", "pydefect, finite-size charge corrections, 8 runs: 2 to 3 s each on 4 vCPUs (AMD EPYC), summing to 22 s.", "Its runs, timed or not, include those on the perfect crystal, and the semilocal search for the defect's structures."]}}